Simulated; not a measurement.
{"formula": "Ca2PbO4", "space_group": "Pbam", "property": "large polarons", "method": {"name": "r²SCAN, by Fröhlich's model and Feynman's solution of it, from the band masses, the Born charges and the vibrations at Γ", "program": "dft", "known_error": "In our tests on six simple semiconductors and halides, the electrons' coupling lay within 20% of the value that follows from measurements in five (listed by Devreese, arXiv:cond-mat/0004497) and was half of it in CuCl (whose measured phonon we took from memory), and holes, edges of d or f bands and compounds of Pb, Bi or Po weren't tested."}, "notes": ["Spin–orbit coupling is left out. Where an edge is made of the levels of Pb, other than s levels, it can change that carrier's mass severalfold, and the other values change with the mass.", "Masses are in electron masses, at the polar phonons' energy from each band edge, and α is the Fröhlich coupling. The model leaves out short-range forces, which can trap a carrier whatever its α.", "Here k is in the reciprocal vectors of the cell that is given.", "The remaining notes are on the crystal's structure and ground state.", "The gap in r²SCAN is typically 20 to 30% too narrow, by our tests."], "caution": "Some of these results are doubtful; see the notes after them.", "structure": {"cell": {"a": 5.833, "b": 9.781, "c": 3.387}, "sites": [["Ca", "4g", 0.0723, 0.3184, 0], ["Pb", "2b", 0, 0, 0.5], ["O", "4g", 0.2397, 0.0479, 0], ["O", "4h", 0.1399, 0.7995, 0.5]], "relaxed_in": "r²SCAN", "starting_structure": "a measured one from the Crystallography Open Database"}, "values": {"electron_frohlich_coupling": 1.56, "electron_polaron_binding_meV": 96, "electron_polaron_mass_m_e": 0.54, "hole_frohlich_coupling": 3.72, "hole_polaron_binding_meV": 241, "hole_polaron_mass_m_e": 6.6, "mean_longitudinal_polar_phonon_meV": 61}, "ground_state": {"method": "r²SCAN", "program": "dft", "energy_above_hull_meV_per_atom": 0, "magnetic_order": "none"}, "notes_on_the_results": {"notes": ["ε∞ is 4.27 and ε₀ is 13.6, and 1/ε∞ − 1/ε₀, as a mean over directions, is 0.161. The longitudinal polar modes that screen most lie between 45 and 71 meV.", "Electrons, at Γ: the conductivity mass is 0.40, and α uses ⟨√m⟩² = 0.40. Summed over the polar modes, α is 1.56, and with a mean phonon of 60 meV the length √(ħ/2mω) is 12.5 Å. The polaron is bound by 96.2 meV, and its mass is 0.54.", "Holes, at the zone-boundary point k = (0, 0, 0.5): the conductivity mass is 2.0, and α uses ⟨√m⟩² = 2.4. Summed over the polar modes, α is 3.72, and with a mean phonon of 61 meV the length √(ħ/2mω) is 5.1 Å. The polaron is bound by 241 meV, and its mass is 6.6. With the band's anisotropy, the coupling is taken to add to the polaron's mass as α = 4.66 would in a round band. By direction and band, the masses run from about 0.92 to 5.1 or more, so one mass stands for them only roughly. So heavy a carrier, with so short a length, may really be a small polaron, which this model doesn't describe."]}, "run_times": {"this_property": ["r²SCAN DFPT Γ-point phonons, permittivity and Born charges with their ground state (14 atoms, 72 k-points, further k-points of its own for the field's response): 36 s on 16 vCPUs (AMD EPYC).", "r²SCAN single point with band energies, 3 runs (14 atoms, 48 k-points): from 6 s (bands at 10 k-points) to 12 s (bands at 56 k-points) on 4 vCPUs (AMD EPYC), summing to 30 s.", "Together these used 12 vCPU-minutes."]}}